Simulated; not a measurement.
{"material": "amorphous Si₅₈Al₃₃Ca₉ oxide", "nominal_atomic_percent": {"Al": 12.02, "Ca": 3.28, "O": 63.57, "Si": 21.13}, "how_its_cells_were_made": "The learned potential PET-MAD-S 1.6 cooled 6 melts of about 99 atoms (starting temperature 3800 to 4400 K) at 85 to 96 K/ps, with its pressure corrected to DFT's, to 45% of their starting temperature, and then to 300 K in a few ps. VASP, in r²SCAN+rVV10 without spin, then relaxed each glass's atoms and volume at 0 K. Springs kept the hot anions from pairing. So fast a quench leaves more disorder than a real glass has, and the composition may really crystallise or unmix.", "cell": "Number 4 of 6. One cell's values scatter about the glass's.", "atoms_in_the_cell": {"Al": 12, "Ca": 3, "O": 63, "Si": 21}, "structure": {"method": "A learned potential's quench, last relaxed in r²SCAN+rVV10 by our DFT code.", "cubic_cell_side_angstrom": 11.29, "positions_angstrom": {"Al": [[10.91, 3.3, 8.66], [7.26, 5.75, 0.04], [5.58, 7.39, 7.29], [1.08, 2.71, 4.69], [2.78, 8.71, 2.63], [5.22, 9.85, 7.78], [0.77, 9.83, 0.37], [2.49, 3.11, 10.01], [9.75, 0.5, 7.47], [0.59, 6.61, 3.91], [1.24, 2.96, 1.27], [5.71, 0.75, 2.59]], "Ca": [[5.29, 3.61, 8.76], [4.0, 1.45, 5.91], [3.65, 7.73, 10.46]], "O": [[6.9, 2.0, 2.48], [5.3, 6.06, 3.15], [9.3, 3.05, 2.99], [0.77, 3.17, 2.99], [11.22, 0.07, 8.14], [6.37, 9.41, 4.36], [6.02, 5.92, 8.06], [2.15, 3.88, 0.18], [2.62, 5.75, 6.78], [1.85, 6.57, 9.2], [4.26, 4.71, 5.03], [0.72, 11.17, 10.58], [7.75, 4.13, 7.44], [8.68, 6.4, 8.44], [2.4, 3.23, 5.69], [1.27, 0.98, 4.9], [5.62, 6.16, 0.53], [5.15, 11.22, 8.83], [3.56, 11.0, 10.97], [1.74, 5.35, 4.34], [10.05, 0.74, 5.65], [1.41, 8.6, 10.52], [10.84, 3.73, 1.06], [5.15, 0.46, 4.26], [10.58, 7.16, 10.06], [3.92, 2.08, 9.83], [10.96, 10.6, 3.54], [8.65, 9.38, 2.99], [10.65, 5.52, 3.17], [9.16, 0.53, 2.25], [2.19, 10.1, 1.54], [6.76, 8.87, 7.41], [4.14, 0.92, 1.9], [8.27, 10.99, 7.62], [0.4, 9.93, 5.93], [9.39, 8.82, 6.54], [10.81, 3.3, 5.23], [5.39, 7.03, 5.63], [10.54, 9.73, 1.14], [3.73, 9.48, 3.86], [0.99, 2.23, 9.31], [8.86, 8.94, 9.08], [3.06, 4.3, 8.85], [0.34, 8.28, 7.92], [6.62, 7.98, 2.12], [0.54, 4.59, 8.01], [7.08, 4.66, 9.9], [1.4, 7.78, 2.94], [7.96, 7.23, 10.81], [1.75, 1.34, 1.11], [8.56, 4.91, 0.81], [11.27, 7.33, 5.4], [3.96, 7.85, 1.54], [6.77, 4.78, 5.06], [9.86, 3.77, 9.9], [4.62, 10.35, 6.24], [5.67, 2.8, 6.65], [8.68, 2.33, 0.5], [9.89, 2.32, 7.5], [2.54, 0.25, 8.61], [4.51, 8.33, 8.36], [8.13, 2.55, 5.5], [6.45, 10.58, 2.02]], "Si": [[7.48, 5.33, 8.48], [7.04, 9.36, 2.85], [8.32, 9.37, 7.62], [6.98, 3.55, 6.1], [2.94, 0.26, 1.13], [9.03, 7.45, 9.68], [3.86, 0.47, 9.58], [1.96, 5.29, 8.17], [1.02, 0.52, 9.19], [9.68, 2.4, 5.83], [5.34, 7.04, 1.87], [10.58, 4.02, 2.73], [0.66, 7.7, 9.39], [9.41, 3.73, 0.14], [8.44, 1.95, 2.07], [4.95, 10.15, 4.65], [0.1, 11.15, 4.95], [9.81, 10.35, 2.41], [2.73, 4.83, 5.44], [11.01, 8.51, 6.41], [5.48, 5.73, 4.71]]}}, "density": {"method": "The volume that VASP's r²SCAN+rVV10 gave after the learned potential's quench.", "known_error": "It was 4% from the measured density (root mean square) in 45 oxide glasses and dense films.", "g_per_cm3": 2.36}, "thermal_conductivity": {"method": "Calculated by the harmonic theory of Allen and Feldman, in r²SCAN+rVV10 without spin, by our plane-wave PAW DFT code. That relaxed the cell's atoms again at its volume, to 0.003 eV/Å, and found its force constants by perturbation theory, at 500 eV and Γ. They were interpolated to 4×4×4 wavevectors, with the long-ranged forces of the Born charges. A mode's diffusivity sums its couplings to the others by the heat flux, and we gave that sum's delta function a Gaussian's standard deviation of 1.5 meV, which is four spacings of the lower half of the modes. The modes have Bose–Einstein statistics, and the structure is frozen at every temperature. Anharmonicity, the long free paths of sound waves, any electrons' heat and a film's interfaces are left out.", "known_error": "It usually reads low, and it failed its check on films. For about 55 bulk oxide glasses at room temperature, it gave a median 0.8 of the measured value, and 0.65 to 1.1 for eight in ten. About a quarter of those were measured as diffusivities, which we multiplied by our own heat capacities. For 19 oxide and nitride films the median was 0.8 too, but that range was 0.5 to 1.6, and it predicted the changes between one laboratory's films no better than assuming none. In–Zn and In–Ga–Zn oxides read 0.45 to 0.75, and no oxide of Hf or Zr could be checked. Other temperatures are nearly unchecked, and the cold values can be much lower still, as Si₃N₄'s was at 100 K.", "at_300_k_w_per_m_k": 0.829, "along_x_y_and_z_at_300_k_w_per_m_k": [0.828, 0.807, 0.852], "by_temperature_w_per_m_k": {"100 K": 0.419, "150 K": 0.578, "200 K": 0.688, "250 K": 0.769, "300 K": 0.829, "400 K": 0.912, "500 K": 0.963, "600 K": 0.997}}, "dielectric_response": {"method": "Perturbation theory in r²SCAN+rVV10 by our DFT code, on a shifted 2×2×2 mesh, with the ions' part from the harmonic modes at Γ. One soft mode can dominate that part in a cell.", "known_error": "These weren't themselves checked against measurements. In 356 oxide cells both constants were a median 2% above those of a method in VASP, whose static constant erred by about 25% against measured oxides. That one was 1.6 to 1.8 times too high for five of nine films with much La or Zr, and only 0.4 to 0.6 of the four highest measured constants, those of Nb₂O₅, SrTa₂O₆, LaLuO₃ and a bismuth borate.", "electronic_dielectric_constant": 2.28, "static_dielectric_constant": 5.37, "mean_born_charges_e": {"Al": 2.61, "Ca": 2.35, "O": -1.64, "Si": 3.09}}, "run_times": ["r²SCAN+rVV10 relaxation, perturbation theory with a field and Allen–Feldman sums in our DFT code (99 atoms): 624 s on 16 vCPUs (AMD EPYC)."]}